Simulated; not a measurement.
{"subject": "A step of wet etching: the Ge–Se bond of GeH₂(OH)–SeGeH₃, attacked in water by HF, with 3 further water molecules", "context": "The cluster is a free molecule that stands for one site of GeSe, with no lattice to hold it. The etchant is met in dilute HF. Clusters and etchants are crossed systematically, so this needn't be a workable etch, and one step's rate isn't a film's etch rate.", "cluster_smiles": "[OH][GeH2:1][Se:2][GeH3]", "etchant_smiles": "[FH:3]", "numbered_atoms": "1 is the centre, 2 leaves it, and 3 or an atom like it attacks. Protons on N, O, S and halogens are free to move, so the names are of the starting forms.", "total_charge": 0, "method": {"search": "A learned potential (OrbMol-v2), with a correction for the solvent that we fitted to DFT, searched at random for the complexes, intermediates and saddles, with protons passing directly or by way of the other molecules. It kept only paths on which the named etchant breaks the named bond, though a water may bind the centre too, and which leave the cluster's other bonds whole. So an attack by another of the molecules, on another bond or on a capping group may be faster. Most of that search ran on a quicker network that we taught to copy the potential, which then refined the lowest. All structures are closed shells, so no path by way of radicals, or of the solid's own electrons and holes, was searched.", "structures_and_vibrations": "B3LYP-D4 in PySCF, in a C-PCM continuum of water with SMD's radii (but at least 2 Å for metals), then converged the lowest candidates, followed each saddle downhill to both its ends by relaxations in short steps, and gave the vibrations, by differences of its forces. Its basis is def2-SVP on H to F, and def2-TZVP on heavier atoms without the main groups' f functions, with diffuse functions on N, chalcogens and halogens. Every structure, vibration and energy here is from DFT or beyond. ", "energies": "Final energies are single points by PySCF, in the def2-TZVPD basis with density fitting, in SMD's continuum of water at 25 °C, with SMD18's radii for Br and I and at least 2 Å for each metal. Elements past Kr have def2's scalar-relativistic core potentials, and there is no other relativity, no spin–orbit coupling and no counterpoise correction. The second continuum is C-PCM, with 1.2 times the van der Waals radii (1.32 Å for H, and at least 2.4 Å for metals) and no surface tensions. The values in a vacuum are on the same structures. There most ions with two or more negative charges don't bind their last electrons, which only the basis holds in. CCSD(T) is a composite estimate of its basis limit in a vacuum, with ωB97M-V's solvation energy added: Hartree–Fock in quadruple zeta, MP2's correlation extrapolated from triple and quadruple zeta (both by PySCF), and Psi4's DLPNO-CCSD(T) less its local MP2 in triple zeta, with its normal cut-offs, but for a tight one on pairs and looser ones on triples. The bases are jun-cc-pV(n+d)Z for H, B to F and Al to Cl, cc-pwCVnZ for the d block, and aug-cc-pwCVnZ less its highest diffuse shell for the heavier p block, with core potentials from Cu on. The d block's outer cores and the heavier p block's d shells are correlated, and other cores are frozen. On 14 small reactions of ours, the local approximation was 0.014 eV (0.6% of their mean size) from canonical CCSD(T) on average, and at most 0.04 eV (3%), and bound every complex a little too weakly.", "charges_and_bond_orders": "Charges, Wiberg's bond orders (both in intrinsic atomic orbitals) and frontier levels are ωB97M-V's in SMD. Atoms are numbered by their lines in that point's own structure, and angles are in degrees.", "free_energies": "A free energy adds to each method's energy the zero-point and thermal terms of a rigid rotor and harmonic oscillator, with Grimme's free-rotor entropy for soft modes, at 1 mol/L. Each state is the lowest arrangement that was found for it, with no symmetry number or entropy of conformers, so values are for one bond. Changes of conformer and of hydrogen bonds, the moves of protons away from an intermediate's centre or within the reactants' and products' complexes, and a metal's uptake of water are all taken to be fast.", "barriers_and_rates": "The barrier is the largest rise in free energy along the path, from the separate reactants, their complex, or any intermediate that is reached before that rise's top. B3LYP-D4, with estimated thermal terms, judges which minima off the path are so reached. But where such a minimum seemed deep enough to raise the barrier, and its way in lay within about 30 kJ/mol of that top, ωB97M-V at 25 °C settles it for all methods. Every method's barrier is along the path that is lowest by ωB97M-V, which needn't be its own lowest. Rates are Eyring's, with no tunnelling or recrossing. The continuum is that of pure water at 25 °C at every temperature, which is a rough stand-in for a hot or concentrated bath, and its own entropy is counted in the energy. Bringing molecules together costs a gas's entropy here, so a barrier from the separate reactants probably grows too fast with temperature, by roughly 15 kJ/mol in 100 K, and these rates give no reliable activation energy."}, "known_errors": "These calculations missed their check against measurements, in every method. On 31 measured rates of molecules in water, ωB97M-V's barriers are 13 kJ/mol (17%) off on average, which is over a hundredfold in rate. It orders 49 of 53 clearly different pairs of molecules' rates rightly, but its differences are about as far off as the measured ones are large. Against 19 etch rates of Si, Ge and their compounds, each taken as one site's barrier, it's 27 kJ/mol (30%) off, and orders only 16 of 21 clear pairs rightly, so it doesn't predict selectivities. Its 22 activation energies are 30 kJ/mol (51%) too low on average. No molecule tested an oxidation, fluoride's attack on Si, or any bond of Si or Ge but Si–O, and nothing tested HfO₂, ZrO₂, a low-k film or any III–V compound but AlN. In our own tests, three new searches in place of the one, with an earlier and less thorough way of following them up, moved 102 barriers by 4 kJ/mol (6%) on average, 13 of them by over 10, and by at most 26. Converging and vibrating the structures again in a triple-zeta basis on every atom moved 21 smaller cases' barriers by 1.2 kJ/mol (1.4%) on average, and by at most 4. The forces leave out the grid's response. Adding it, on a finer grid, moved 34 structures' free energies by 0.3 kJ/mol on average (0.4% of a typical barrier), and by at most 3.", "separate_reactants": {"about": "The zero of every level is the cluster alone at 1 mol/L, and the etchant together with its waters at 1 mol/L, each in the continuum.", "cluster": {"centre": "Ge2", "centre's_charge": 0.85, "centre's_neighbours": [{"atoms": "Ge2–Se3", "group": "Se(Ge), which leaves", "length_ang": 2.374, "bond_order": 0.98, "charge": -0.39}, {"atoms": "Ge2–O1", "group": "OH", "length_ang": 1.82, "bond_order": 0.74, "charge": -0.89, "hydrogen_bonds_accepted": 0, "angle_from_the_leaving_atom": 110}, {"atoms": "Ge2–H6", "group": "H", "length_ang": 1.532, "bond_order": 0.93, "charge": -0.09, "angle_from_the_leaving_atom": 112}, {"atoms": "Ge2–H7", "group": "H", "length_ang": 1.536, "bond_order": 0.92, "charge": -0.09, "angle_from_the_leaving_atom": 107}], "highest_filled_eV": -8.962, "lowest_empty_eV": 0.893}, "etchant_with_its_waters": {"molecules": "HF + 3 H₂O", "highest_filled_eV": -11.694}}, "mechanism": "associative: the centre takes a new group, and the bond breaks afterwards", "lowest_path_found": [{"point": "the reactants' complex", "molecules": "Ge₂SeH₆O + HF + 3 H₂O", "free_energy_at_25_C_kJ_per_mol": {"ωB97M-V": 20.4, "PBE0-D3(BJ)": 14.7, "r²SCAN-D4": 17.0, "LC-ωPBE-D3(BJ)": 18.9, "ωB97M-V in C-PCM": 27.4}, "energy_without_thermal_terms_by_ωB97M-V_kJ_per_mol": -36.3, "centre": "Ge2", "centre's_charge": 0.84, "centre's_neighbours": [{"atoms": "Ge2–Se3", "group": "Se(Ge), which leaves", "length_ang": 2.37, "bond_order": 0.99, "charge": -0.35}, {"atoms": "Ge2–O1", "group": "OH", "length_ang": 1.836, "bond_order": 0.69, "charge": -0.8, "hydrogen_bonds_accepted": 1, "angle_from_the_leaving_atom": 111}, {"atoms": "Ge2–H10", "group": "H", "length_ang": 1.53, "bond_order": 0.94, "charge": -0.07, "angle_from_the_leaving_atom": 108}, {"atoms": "Ge2–H11", "group": "H", "length_ang": 1.532, "bond_order": 0.92, "charge": -0.08, "angle_from_the_leaving_atom": 111}]}, {"point": "saddle 1", "what": "Between the two ends of its descents, Ge2–F5 forms, H15 moves from F5 to O6 and H17 moves from O6 to O8.", "unstable_mode_per_cm": "546i", "that_mode_mostly_changes": ["O8–H17", "O6–H17"], "free_energy_at_25_C_kJ_per_mol": {"ωB97M-V": 58.2, "PBE0-D3(BJ)": 52.5, "r²SCAN-D4": 44.7, "LC-ωPBE-D3(BJ)": 57.7, "ωB97M-V in C-PCM": 63.3}, "energy_without_thermal_terms_by_ωB97M-V_kJ_per_mol": 0.6, "centre": "Ge2", "centre's_charge": 0.96, "centre's_neighbours": [{"atoms": "Ge2–Se3", "group": "Se(Ge), which leaves", "length_ang": 2.561, "bond_order": 0.69, "charge": -0.57}, {"atoms": "Ge2–O1", "group": "OH", "length_ang": 1.841, "bond_order": 0.68, "charge": -0.84, "hydrogen_bonds_accepted": 1, "angle_from_the_leaving_atom": 94}, {"atoms": "Ge2–F5", "group": "F", "length_ang": 2.04, "bond_order": 0.31, "charge": -0.65, "hydrogen_bonds_accepted": 1, "angle_from_the_leaving_atom": 178}, {"atoms": "Ge2–H10", "group": "H", "length_ang": 1.529, "bond_order": 0.9, "charge": -0.11, "angle_from_the_leaving_atom": 95}, {"atoms": "Ge2–H11", "group": "H", "length_ang": 1.531, "bond_order": 0.91, "charge": -0.1, "angle_from_the_leaving_atom": 94}], "other_changing_bonds": [{"atoms": "F5–H15", "length_ang": 1.474, "bond_order": 0.17}, {"atoms": "O6–H15", "length_ang": 1.023, "bond_order": 0.66}, {"atoms": "O6–H17", "length_ang": 1.211, "bond_order": 0.42}, {"atoms": "O8–H17", "length_ang": 1.206, "bond_order": 0.42}]}, {"point": "intermediate 1", "what": "an adduct", "molecules": "Ge₂SeH₆OF⁻ + H₃O⁺ + 2 H₂O", "free_energy_at_25_C_kJ_per_mol": {"ωB97M-V": 54.3, "PBE0-D3(BJ)": 50.6, "r²SCAN-D4": 45.0, "LC-ωPBE-D3(BJ)": 56.1, "ωB97M-V in C-PCM": 59.2}, "energy_without_thermal_terms_by_ωB97M-V_kJ_per_mol": -7.3, "centre": "Ge2", "centre's_charge": 0.98, "centre's_neighbours": [{"atoms": "Ge2–Se3", "group": "Se(Ge), which leaves", "length_ang": 2.59, "bond_order": 0.66, "charge": -0.59}, {"atoms": "Ge2–O1", "group": "OH", "length_ang": 1.855, "bond_order": 0.65, "charge": -0.81, "hydrogen_bonds_accepted": 1, "angle_from_the_leaving_atom": 92}, {"atoms": "Ge2–F5", "group": "F", "length_ang": 1.98, "bond_order": 0.36, "charge": -0.65, "hydrogen_bonds_accepted": 1, "angle_from_the_leaving_atom": 176}, {"atoms": "Ge2–H10", "group": "H", "length_ang": 1.531, "bond_order": 0.91, "charge": -0.1, "angle_from_the_leaving_atom": 91}, {"atoms": "Ge2–H11", "group": "H", "length_ang": 1.531, "bond_order": 0.9, "charge": -0.11, "angle_from_the_leaving_atom": 95}]}, {"point": "saddle 2", "what": "Between the two ends of its descents, Ge2–Se3 breaks.", "unstable_mode_per_cm": "41i", "that_mode_mostly_changes": ["Ge2–Se3"], "free_energy_at_25_C_kJ_per_mol": {"ωB97M-V": 65.4, "PBE0-D3(BJ)": 63.9, "r²SCAN-D4": 60.5, "LC-ωPBE-D3(BJ)": 66.4, "ωB97M-V in C-PCM": 76.4}, "energy_without_thermal_terms_by_ωB97M-V_kJ_per_mol": 5.6, "centre": "Ge2", "centre's_charge": 1.24, "centre's_neighbours": [{"atoms": "Ge2–Se3", "group": "Se(Ge), which leaves", "length_ang": 3.674, "bond_order": 0.07, "charge": -0.84}, {"atoms": "Ge2–O1", "group": "OH", "length_ang": 1.816, "bond_order": 0.71, "charge": -0.83, "hydrogen_bonds_accepted": 1, "angle_from_the_leaving_atom": 63}, {"atoms": "Ge2–F5", "group": "F", "length_ang": 1.791, "bond_order": 0.6, "charge": -0.6, "hydrogen_bonds_accepted": 0, "angle_from_the_leaving_atom": 161}, {"atoms": "Ge2–H10", "group": "H", "length_ang": 1.525, "bond_order": 0.92, "charge": -0.09, "angle_from_the_leaving_atom": 84}, {"atoms": "Ge2–H11", "group": "H", "length_ang": 1.525, "bond_order": 0.9, "charge": -0.1, "angle_from_the_leaving_atom": 82}]}, {"point": "the products' complex", "molecules": "GeH₃OF + GeSeH₄ + 3 H₂O", "free_energy_at_25_C_kJ_per_mol": {"ωB97M-V": 36.9, "PBE0-D3(BJ)": 46.7, "r²SCAN-D4": 40.5, "LC-ωPBE-D3(BJ)": 39.3, "ωB97M-V in C-PCM": 45.2}, "energy_without_thermal_terms_by_ωB97M-V_kJ_per_mol": -9.9, "centre": "Ge2", "centre's_charge": 1.25, "centre's_neighbours": [{"atoms": "Ge2–Se3", "group": "SeH(Ge), which leaves", "length_ang": 4.435, "bond_order": 0, "charge": -0.24}, {"atoms": "Ge2–O1", "group": "OH", "length_ang": 1.784, "bond_order": 0.81, "charge": -0.86, "hydrogen_bonds_accepted": 1}, {"atoms": "Ge2–F5", "group": "F", "length_ang": 1.797, "bond_order": 0.59, "charge": -0.6, "hydrogen_bonds_accepted": 0}, {"atoms": "Ge2–H10", "group": "H", "length_ang": 1.526, "bond_order": 0.91, "charge": -0.1}, {"atoms": "Ge2–H11", "group": "H", "length_ang": 1.525, "bond_order": 0.92, "charge": -0.09}]}], "barrier": {"at_25_C_kJ_per_mol": {"ωB97M-V": 65.4, "PBE0-D3(BJ)": 63.9, "r²SCAN-D4": 60.5, "LC-ωPBE-D3(BJ)": 66.4, "ωB97M-V in C-PCM": 76.4}, "range_over_the_methods_kJ_per_mol": 15.9, "that_range_as_percent_of_ωB97M-V's_barrier": 24, "by_ωB97M-V_it_runs": "from the separate reactants to saddle 2", "its_parts_by_ωB97M-V_kJ_per_mol": {"energy_in_a_vacuum": 37.6, "the_continuum": -31.9, "zero_point_energy": 8.4, "thermal_enthalpy": -0.4, "minus_T_times_entropy": 51.7}, "the_same_rise_by_the_structures'_B3LYP-D4_kJ_per_mol": 75.7}, "rates": [{"celsius": 25, "barrier_by_ωB97M-V_kJ_per_mol": 65.4, "log10_of_the_rate_per_second_with_1_mol_per_L_of_etchant": {"ωB97M-V": 1.3, "PBE0-D3(BJ)": 1.6, "r²SCAN-D4": 2.2, "LC-ωPBE-D3(BJ)": 1.2, "ωB97M-V in C-PCM": -0.6}, "log10_of_the_dilute_rate_constant_from_the_separate_reactants_by_ωB97M-V_L_per_mol_s": 1.3}, {"celsius": 80, "barrier_by_ωB97M-V_kJ_per_mol": 75.9, "log10_of_the_rate_per_second_with_1_mol_per_L_of_etchant": {"ωB97M-V": 1.6, "PBE0-D3(BJ)": 1.9, "r²SCAN-D4": 2.4, "LC-ωPBE-D3(BJ)": 1.5, "ωB97M-V in C-PCM": 0.0}}], "other_minima": [{"point": "intermediate 2", "what": "an adduct", "molecules": "Ge₂SeH₇OF + 3 H₂O", "free_energy_at_25_C_kJ_per_mol": {"ωB97M-V": 16.1, "PBE0-D3(BJ)": 24.0, "r²SCAN-D4": 20.1, "LC-ωPBE-D3(BJ)": 21.8, "ωB97M-V in C-PCM": 17.9}, "energy_without_thermal_terms_by_ωB97M-V_kJ_per_mol": -45.1, "centre": "Ge2", "centre's_charge": 0.87, "centre's_neighbours": [{"atoms": "Ge2–Se3", "group": "Se(Ge), which leaves", "length_ang": 2.384, "bond_order": 0.96, "charge": -0.36}, {"atoms": "Ge2–O1", "group": "OH₂", "length_ang": 2.336, "bond_order": 0.24, "charge": -0.74, "hydrogen_bonds_accepted": 0, "angle_from_the_leaving_atom": 85}, {"atoms": "Ge2–F5", "group": "F", "length_ang": 1.885, "bond_order": 0.47, "charge": -0.61, "hydrogen_bonds_accepted": 1, "angle_from_the_leaving_atom": 98}, {"atoms": "Ge2–H10", "group": "H", "length_ang": 1.528, "bond_order": 0.92, "charge": -0.08, "angle_from_the_leaving_atom": 115}, {"atoms": "Ge2–H11", "group": "H", "length_ang": 1.525, "bond_order": 0.91, "charge": -0.1, "angle_from_the_leaving_atom": 119}]}], "ways_into_side_wells": [{"from": "the reactants' complex", "to": "intermediate 2", "point": "saddle 3", "what": "Between the two ends of its descents, Ge2–F5 forms, H16 moves from O8 to O1, H20 moves from F5 to O6 and H21 moves from O6 to O8.", "unstable_mode_per_cm": "589i", "that_mode_mostly_changes": ["O6–H21", "O8–H21"], "free_energy_at_25_C_kJ_per_mol": {"ωB97M-V": 60.2, "PBE0-D3(BJ)": 54.2, "r²SCAN-D4": 46.4, "LC-ωPBE-D3(BJ)": 59.2, "ωB97M-V in C-PCM": 65.3}, "energy_without_thermal_terms_by_ωB97M-V_kJ_per_mol": 6.9, "centre": "Ge2", "centre's_charge": 0.95, "centre's_neighbours": [{"atoms": "Ge2–Se3", "group": "Se(Ge), which leaves", "length_ang": 2.563, "bond_order": 0.69, "charge": -0.54}, {"atoms": "Ge2–O1", "group": "OH", "length_ang": 1.837, "bond_order": 0.69, "charge": -0.83, "hydrogen_bonds_accepted": 1, "angle_from_the_leaving_atom": 97}, {"atoms": "Ge2–F5", "group": "F", "length_ang": 2.069, "bond_order": 0.3, "charge": -0.65, "hydrogen_bonds_accepted": 1, "angle_from_the_leaving_atom": 178}, {"atoms": "Ge2–H10", "group": "H", "length_ang": 1.529, "bond_order": 0.9, "charge": -0.11, "angle_from_the_leaving_atom": 94}, {"atoms": "Ge2–H11", "group": "H", "length_ang": 1.53, "bond_order": 0.91, "charge": -0.09, "angle_from_the_leaving_atom": 94}], "other_changing_bonds": [{"atoms": "O1–H16", "length_ang": 1.537, "bond_order": 0.18}, {"atoms": "F5–H20", "length_ang": 1.473, "bond_order": 0.18}, {"atoms": "O6–H20", "length_ang": 1.025, "bond_order": 0.66}, {"atoms": "O6–H21", "length_ang": 1.224, "bond_order": 0.41}, {"atoms": "O8–H16", "length_ang": 1.028, "bond_order": 0.65}, {"atoms": "O8–H21", "length_ang": 1.197, "bond_order": 0.43}]}], "net_reaction": {"about": "That bond's reaction with the neutral reagent, between separate molecules in the continuum with no explicit water, each at 1 mol/L but for water, which is pure. Against eight measured equilibria, ωB97M-V's net reactions are 28 kJ/mol (109%) too favourable for the four in which HF replaces a borate's OH, and 6 (47%) off on average for the rest. Against the NBS tables (Wagman et al., J. Phys. Chem. Ref. Data 11, Suppl. 2, 1982), ωB97M-V in SMD hydrates a lone HF 14 kJ/mol (43%) too weakly, and a water 4 kJ/mol (16%) too strongly, which by itself makes the side with HF too high.", "smiles": "F + [OH][GeH2][Se][GeH3] >> [GeH3][SeH] + [OH][GeH2][F]", "free_energy_at_25_C_kJ_per_mol": {"ωB97M-V": -15.8, "PBE0-D3(BJ)": -4.0, "r²SCAN-D4": -14.9, "LC-ωPBE-D3(BJ)": -12.9, "CCSD(T)": -7.2, "ωB97M-V in C-PCM": -12.3}, "energy_without_thermal_terms_by_ωB97M-V_kJ_per_mol": -3.0}, "other_saddles_or_held_points": {"about": "These are the structures' own B3LYP-D4 energies, with no thermal terms, above the reactants' complex. None is on the paths above.", "list": [{"between": ["the products' complex", "intermediate 2"], "is_a_saddle": false, "energy_kJ_per_mol": 67.1, "changing_bonds_ang": ["Ge–Se 4.00"]}, {"between": ["the reactants' complex", "the products' complex"], "is_a_saddle": true, "energy_kJ_per_mol": 94.2, "changing_bonds_ang": ["Ge–Se 2.76", "Ge–F 1.88"]}]}, "starts_in_the_search": 9969, "series": ["GeH₂(OH) bound to a chalcogen, in which what changes is the group that leaves", "GeH₂(OH)–SeGeH₃ with each etchant"], "structures_ang": {"the separate cluster": ["O 1.783 1.287 0.735", "Ge 0.086 1.585 0.146", "Se -1.373 -0.110 0.942", "Ge -0.635 -1.873 -0.509", "H 1.839 1.343 1.703", "H 0.239 1.525 -1.377", "H -0.419 2.917 0.719", "H -1.624 -3.022 -0.267", "H 0.798 -2.283 -0.131", "H -0.694 -1.369 -1.960"], "the reactants' complex": ["O 1.425 -0.058 -1.385", "Ge 0.701 1.578 -1.799", "Se -0.387 2.512 0.088", "Ge -2.391 1.181 0.034", "F 3.057 -0.262 0.356", "O -0.423 -1.919 -0.964", "O 1.070 0.188 2.243", "O -0.395 -2.080 1.751", "H 0.722 -0.762 -1.245", "H 1.919 2.444 -2.127", "H -0.294 1.311 -2.933", "H -2.484 0.527 -1.353", "H -2.303 0.128 1.146", "H -3.554 2.153 0.286", "H 1.865 0.028 1.694", "H 2.362 -0.168 -0.408", "H -0.458 -2.013 0.024", "H 0.595 0.887 1.750", "H 0.138 -1.277 1.984", "H -1.291 -1.567 -1.215", "H 0.125 -2.831 2.072"], "saddle 1": ["O -0.182 1.891 0.624", "Ge 0.224 0.570 1.840", "Se -2.220 0.221 2.521", "Ge -2.896 -0.911 0.552", "F 2.147 0.898 1.243", "O 2.880 -0.753 -0.478", "O -0.295 1.028 -1.923", "O 0.852 -1.272 -1.686", "H -1.097 2.177 0.785", "H 0.399 -0.836 1.264", "H 0.658 1.043 3.230", "H -1.737 -1.810 0.067", "H -3.259 0.090 -0.564", "H -4.128 -1.777 0.878", "H 2.628 -0.053 0.225", "H 3.517 -0.336 -1.083", "H 1.871 -1.028 -1.089", "H -0.233 1.399 -1.001", "H 0.219 1.630 -2.483", "H 0.378 -0.376 -1.819", "H 0.274 -1.795 -1.104"], "intermediate 1": ["O -1.728 0.028 0.377", "Ge -1.534 0.205 -1.459", "Se -1.739 -2.354 -1.805", "Ge 0.326 -2.984 -0.841", "F -1.469 2.151 -1.096", "O 2.342 -0.438 1.333", "O 0.316 3.147 0.505", "O 0.185 0.942 1.773", "H -1.909 -0.905 0.583", "H -2.808 0.452 -2.270", "H -0.085 0.280 -1.947", "H 1.390 -1.915 -1.181", "H 0.213 -3.099 0.694", "H 0.761 -4.345 -1.421", "H -0.382 2.871 -0.150", "H 2.295 -0.867 0.462", "H 3.129 0.129 1.291", "H 0.307 1.875 1.347", "H -0.051 3.909 0.980", "H -0.590 0.515 1.230", "H 1.030 0.406 1.591"], "saddle 2": ["O 0.983 1.071 1.487", "Ge 0.865 -0.562 2.272", "Se -2.286 0.947 1.132", "Ge -2.419 -1.050 -0.099", "F 2.612 -0.829 2.560", "O -0.755 2.051 -1.662", "O 1.564 -1.367 -1.756", "O 1.536 1.112 -1.026", "H 0.044 1.358 1.353", "H 0.227 -0.466 3.654", "H 0.463 -1.648 1.280", "H -2.329 -2.294 0.817", "H -1.276 -1.153 -1.137", "H -3.756 -1.135 -0.876", "H 0.708 -1.736 -1.477", "H -0.767 3.020 -1.712", "H -1.282 1.827 -0.852", "H 2.228 -1.877 -1.263", "H 0.641 1.511 -1.355", "H 1.430 1.085 -0.008", "H 1.568 0.137 -1.332"], "the products' complex": ["O -1.648 0.710 1.019", "Ge -0.661 1.544 2.250", "Se 2.393 1.751 -0.958", "Ge 2.502 -0.629 -0.662", "F 0.758 0.472 2.501", "O -1.626 -2.003 0.590", "O -1.038 -1.556 -2.070", "O -0.961 1.155 -1.537", "H -1.237 -1.812 -1.136", "H -0.079 2.854 1.724", "H -1.420 1.490 3.572", "H 2.668 -1.178 -2.087", "H 3.718 -0.972 0.213", "H 1.201 -1.119 -0.019", "H -1.389 0.940 0.080", "H -1.675 -1.051 0.853", "H -2.518 -2.352 0.735", "H 2.116 2.019 0.464", "H -0.139 -1.880 -2.231", "H -0.948 0.207 -1.819", "H -0.017 1.408 -1.482"], "intermediate 2": ["O 1.392 0.770 2.490", "Ge 1.580 0.204 0.231", "Se 0.295 -1.716 0.821", "Ge 0.103 -2.772 -1.323", "F 1.625 -0.069 -1.634", "O -2.089 0.660 0.058", "O -1.125 1.745 2.428", "O -0.751 1.162 -2.366", "H 0.464 1.127 2.569", "H 3.080 0.095 0.498", "H 0.883 1.557 0.138", "H 1.496 -3.082 -1.888", "H -0.656 -4.071 -0.996", "H -0.714 -1.890 -2.277", "H 1.447 0.027 3.113", "H -1.667 -0.192 0.280", "H -1.648 0.909 -0.789", "H -1.475 1.462 1.547", "H -1.132 2.714 2.405", "H 0.098 0.687 -2.239", "H -1.205 0.673 -3.069"], "saddle 3": ["O -0.050 -1.242 -0.274", "Ge -1.141 -0.677 1.091", "Se 0.720 -0.089 2.751", "Ge 1.645 1.671 1.457", "F -2.680 -1.120 -0.219", "O -2.528 0.296 -2.265", "O 2.447 -2.072 0.668", "O -0.117 0.400 -2.230", "H 0.849 -1.514 0.029", "H -1.618 0.767 0.932", "H -1.735 -1.772 1.978", "H 0.520 2.303 0.611", "H 2.250 2.724 2.405", "H 2.745 1.132 0.519", "H 2.226 -1.570 1.482", "H 0.027 -0.247 -1.444", "H -2.947 1.156 -2.094", "H 3.170 -1.567 0.262", "H 0.207 1.269 -1.935", "H -2.677 -0.279 -1.429", "H -1.312 0.431 -2.296"]}, "run_times": ["search by a learned potential (OrbMol-v2) plus a model of solvation, 4 runs (11 to 21 atoms): 125 to 1,064 s each on 16 vCPUs (AMD EPYC).", "convergence of saddles, with the descents to their ends, by B3LYP-D4 in C-PCM water, in PySCF, 5 runs (21 atoms): 379 to 1,419 s each on 8 vCPUs (AMD EPYC).", "relaxation of the lowest candidates by B3LYP-D4 in C-PCM water, in PySCF, 5 runs (21 atoms): 202 to 494 s each on 8 vCPUs (AMD EPYC, Intel Xeon).", "vibrations by B3LYP-D4 in C-PCM water, in PySCF, 8 runs (21 atoms): 490 to 941 s each on 16 vCPUs (AMD EPYC, Intel Xeon).", "def2-TZVPD single points in PySCF, in four functionals in SMD water, and in ωB97M-V also in C-PCM and a vacuum, 16 runs (2 to 21 atoms): 11 to 731 s each on 4 vCPUs (AMD EPYC, Intel Xeon).", "search by a learned potential (OrbMol-v2) plus a model of solvation, 4 runs (2 to 10 atoms): 11 to 190 s each on 4 vCPUs (AMD EPYC).", "relaxation of the lowest candidates by B3LYP-D4 in C-PCM water, in PySCF, 9 runs (2 to 11 atoms): 12 to 201 s each on 4 vCPUs (AMD EPYC, Intel Xeon).", "vibrations by B3LYP-D4 in C-PCM water, in PySCF, 6 runs (2 to 11 atoms): 7 to 227 s each on 4 vCPUs (AMD EPYC, Intel Xeon)."]}